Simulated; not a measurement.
{"formula": "La2RhCuZn4", "space_group": "Amm2", "property": "electric field gradients and quadrupole couplings", "method": {"name": "r²SCAN", "program": "dft", "known_error": "In our tests on 74 crystals, 83 quadrupole couplings of various elements lay typically 10% from the measured ones, and within 25% four times in five, though small ones can be far off."}, "notes": ["The gradients are for atoms at rest. Vzz is the tensor's principal value of largest size. A coupling is the size of eQVzz/h, for the isotope's tabulated quadrupole moment Q (Stone, IAEA, INDC(NDS)-0833, 2021). A site's number counts its element's sites in the structure's order."], "caution": "Some of these results are doubtful; see the notes after them.", "structure": {"cell": {"a": 7.386, "b": 4.233, "c": 9.88}, "sites": [["La", "2a", 0, 0, 0], ["La", "2b", 0.5, 0, 0.1224], ["Rh", "2a", 0, 0, 0.2666], ["Cu", "2b", 0.5, 0, 0.8387], ["Zn", "4c", 0.1989, 0, 0.7153], ["Zn", "4c", 0.3096, 0, 0.4043]], "relaxed_in": "r²SCAN", "starting_structure": "a calculated one from the Open Quantum Materials Database"}, "values": {"sites": {"La1": {"Vzz_1e21_V_per_m2": 4.85, "asymmetry": 0.99, "isotope": "139La", "quadrupole_coupling_size_MHz": 24.2, "highest_NQR_line_MHz": 4.63}, "La2": {"Vzz_1e21_V_per_m2": -8.44, "asymmetry": 0.19, "isotope": "139La", "quadrupole_coupling_size_MHz": 42.0, "highest_NQR_line_MHz": 8.97}, "Rh": {"Vzz_1e21_V_per_m2": 17.4, "asymmetry": 0.35}, "Cu": {"Vzz_1e21_V_per_m2": 7.8, "asymmetry": 0.12, "Vzz_axis": "along c (towards a neighbouring La)", "isotope": "63Cu", "quadrupole_coupling_size_MHz": 41.5, "highest_NQR_line_MHz": 20.8}, "Zn1": {"Vzz_1e21_V_per_m2": 3.4, "asymmetry": 0.2, "isotope": "67Zn", "quadrupole_coupling_size_MHz": 10.0, "highest_NQR_line_MHz": 2.98}, "Zn2": {"Vzz_1e21_V_per_m2": -3.07, "asymmetry": 0.28, "isotope": "67Zn", "quadrupole_coupling_size_MHz": 9.06, "highest_NQR_line_MHz": 2.68}}}, "ground_state": {"method": "r²SCAN", "program": "dft", "energy_above_hull_meV_per_atom": 16, "magnetic_order": "none"}, "notes_on_the_results": {"notes": ["By Löwdin's projections, Cu's d orbitals hold 9.75 electrons, and dxy + dx²−y² − (dxz + dyz)/2 − dz² is +0.03, with z along the axis of Vzz. These counts move charge from anions to cations, so they compare only between sites with like neighbours, and to about 0.03 electron. A positive imbalance makes Vzz more positive, but uneven p orbitals, which aren't counted, often outweigh it.", "At La1, La2, Rh, Zn1 and Zn2, a coarser mesh of k-points may change the gradient by up to a quarter, or by 0.04 × 10²¹ V/m² where it is small.", "Where the asymmetry is near 1, Vzz's sign and axis say little."]}, "run_times": {"this_property": ["r²SCAN single point with electric field gradients, 2 runs (8 atoms): 28 s (1,344 k-points) and 48 s (2,700 k-points) on 16 vCPUs (AMD EPYC).", "r²SCAN single point (8 atoms, 600 k-points): 45 s on 4 vCPUs (AMD EPYC).", "Together these used 23 vCPU-minutes."]}}